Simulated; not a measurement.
{"formula": "TaFeAl", "space_group": "Imma", "property": "electric field gradients and quadrupole couplings", "method": {"name": "r²SCAN", "program": "dft", "known_error": "In our tests on 74 crystals, none a known magnet or with a U, 83 quadrupole couplings lay typically 10% from the measured ones, but small ones can be far off, and in four salts with nearly degenerate d orbitals Fe's Mössbauer splittings were mostly 1.6 to 3 times too large."}, "notes": ["The gradients are for atoms at rest. Vzz is the tensor's principal value of largest size. A coupling is the size of eQVzz/h, for the isotope's tabulated quadrupole moment Q (Stone, IAEA, INDC(NDS)-0833, 2021).", "Spin–orbit coupling is left out, which can move the gradients at and beside Ta. In our tests it moved some heavy elements' by next to nothing, and Bi's in Bi₂Se₃ by over half.", "The remaining notes are on the crystal's structure and ground state.", "r²SCAN puts the magnetic metals Cr, Fe and Co too low in energy beside many of their compounds, so one that has been made can seem unstable, most of all where that element is among its competing phases.", "r²SCAN can give a metal moments that are too large, or that the real one lacks, and can choose the wrong order."], "caution": "Some of these results are doubtful; see the notes after them.", "structure": {"cell": {"a": 4.888, "b": 5.021, "c": 6.99}, "sites": [["Ta", "4e", 0, 0.25, 0.6265], ["Fe", "4c", 0.25, 0.25, 0.25], ["Al", "4a", 0, 0, 0]], "relaxed_in": "r²SCAN", "starting_structure": "a calculated one from the Alexandria database"}, "values": {"sites": {"Ta": {"Vzz_1e21_V_per_m2": 3.83, "asymmetry": 0.59, "isotope": "181Ta", "quadrupole_coupling_size_MHz": 294, "highest_NQR_line_MHz": 60.7}, "Fe": {"Vzz_1e21_V_per_m2": -2.2, "asymmetry": 0.57}, "Al": {"Vzz_1e21_V_per_m2": 1.44, "asymmetry": 0.89, "isotope": "27Al", "quadrupole_coupling_size_MHz": 5.11, "highest_NQR_line_MHz": 1.38}}}, "ground_state": {"method": "r²SCAN", "program": "dft", "energy_above_hull_meV_per_atom": 1, "magnetic_order": "antiferromagnetic"}, "notes_on_the_results": {"notes": ["By Löwdin's projections, Al's p orbital along the axis of Vzz holds 0.79 electrons, and the two across it 0.94 each on average. These counts move charge from anions to cations, so they compare only between sites with like neighbours, and to about 0.03 electron. In our tests an imbalance of under 0.2 electron followed the gradient poorly.", "At Ta and Fe, a coarser mesh of k-points may change the gradient by up to a quarter, or by 0.04 × 10²¹ V/m² where it is small.", "The gradients are those of the magnetic state, whose order, uneven filling of the orbitals or slight distortion can give a site a gradient or an asymmetry that the structure's symmetry forbids. Where it makes a site's atoms differ, the largest is given. Vzz runs from −1.25 to +1.44 at Al. An NQR line leaves out the hyperfine field of that order, which would split it.", "Where the asymmetry is near 1, Vzz's sign and axis say little.", "The remaining notes are on the crystal's structure and ground state.", "In its magnetic order, a distortion shifts atoms by up to 0.01 Å, which is averaged out in the structure that is given."]}, "run_times": {"this_property": ["r²SCAN single point with electric field gradients, 2 runs (24 atoms, spin-polarised): 92 s (280 k-points) and 2.4 min (560 k-points) on 16 vCPUs (AMD EPYC).", "r²SCAN single point (24 atoms, 256 k-points, spin-polarised): 96 s on 16 vCPUs (AMD EPYC).", "Together these used 88 vCPU-minutes."]}}